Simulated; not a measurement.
{"formula": "Fe2Rh3Pt2", "space_group": "Cmmm", "property": "magnetic ground state among collinear orders", "method": {"name": "r²SCAN", "program": "dft", "known_error": "On metals of V to Ni other than oxides and halides in our tests, it told rightly whether a magnet has a net moment or is an antiferromagnet in 82 of 96, made strong magnets' net moments 14% too large on average, and gave moments to 13 of 22 that have no magnetic order. Its competing phases and elements may have used any of our builds. Put on one zero, their energies agreed within 0.13 meV per atom in nine of ten, but about one magnetic run in fifty ended in another state."}, "notes": ["The moments are spins alone, and a site's is that within a sphere whose radius is about 0.4 of its atom's shortest bond.", "A label such as Rh2 counts that element's sites, in the structure's order.", "The values with spin–orbit coupling rest on a further run, with no atom moved and the spins started along c. All the others leave it out.", "r²SCAN puts the magnetic metals Cr, Fe and Co too low in energy beside many of their compounds, so one that has been made can seem unstable, most of all where that element is among its competing phases.", "Plain r²SCAN's moments in the antiferromagnetic metals that we tested were about right where the measured ones are large, but 1 to 2 μB too high where those are about 2 μB or less. Plain r²SCAN also gives moments, small or large, to many metals that have no magnetic order."], "caution": "Some of these results are doubtful; see the notes after them.", "values": {"magnetic_order": "antiferromagnetic", "kind_of_order_is_decided_in_this_method": true, "net_moment_μB_per_formula_unit": 0.0, "site_moments_μB": {"Fe": [3.28, -3.28], "Rh2": [0.4, -0.4], "Pt": [0.25, -0.25]}, "with_spin_orbit": {"sizes_of_spin_moments_μB": {"Fe": 3.27, "Rh": {"from": 0.0, "to": 0.41}, "Pt": 0.23}}, "without_it_on_the_same_k_points": {"sizes_of_spin_moments_μB": {"Fe": 3.28, "Rh": {"from": 0.0, "to": 0.41}, "Pt": 0.24}}, "list_of_orders": [{"order": "the ground state's order (spins opposed in none of the Fe–Fe pairs at 2.71 Å, all at 6.16 Å and all at 7.39 Å)", "energy_meV_per_magnetic_atom": -13.9}, {"order": "spins opposed in none of the Fe–Fe pairs at 2.71 Å, all at 6.16 Å and none at 7.39 Å", "energy_meV_per_magnetic_atom": -12.1}, {"order": "spins opposed in none of the Fe–Fe pairs at 2.71 Å, none at 6.16 Å and all at 7.39 Å", "energy_meV_per_magnetic_atom": -5.8}, {"order": "parallel spins", "energy_meV_per_magnetic_atom": 0}, {"order": "spins opposed in all of the Fe–Fe pairs at 2.71 Å, half at 6.16 Å and none at 7.39 Å", "energy_meV_per_magnetic_atom": 21}]}, "structure": {"cell": {"a": 2.7, "b": 26.908, "c": 2.71}, "sites": [["Fe", "4i", 0, 0.1382, 0], ["Rh", "2a", 0, 0, 0], ["Rh", "4j", 0, 0.4299, 0.5], ["Pt", "4j", 0, 0.2945, 0.5]], "relaxed_in": "r²SCAN", "starting_structure": "a calculated one from the Alexandria database"}, "ground_state": {"method": "r²SCAN", "program": "dft", "energy_above_hull_meV_per_atom": 113}, "notes_on_the_results": {"notes": ["By their coarse meshes of k-points, the list's energies can be several meV off.", "Spins are parallel out to 6.05 Å, and opposed in all of the Fe–Fe pairs at 6.16 Å and in all at 6.73 Å. The spins form alternating (010) layers, 6.0 to 7.4 Å apart.", "This is the lowest state found from 14 collinear starts. The list's distances and energies, per Fe, are from rougher runs with fewer k-points, on the structure relaxed from parallel spins. With the two compared states relaxed and with the full k-points, this state lies 19.5 meV per Fe below parallel spins. The list leaves out further states, from +11.8 up."]}}